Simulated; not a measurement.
{"material": "amorphous BaTiO₃ on GaN", "family": "amorphous insulators on GaN and silicon carbide", "design": {"channel": "GaN", "host": "Ti", "guest": "Ba", "share": 0.5, "nitrogen": 0}, "what": "one periodic stack of amorphous BaTiO₃ and GaN(0001), with two interfaces", "formula": "Ba20Ga120Ti20H18N120O69", "method": "Quenched from the melt with the learned potential PET-MAD, and partly relaxed in r²SCAN with the channel's inner planes held. The barriers use this stack's line-up, HSE06 edges for the channel, and dielectric-dependent PBE0 edges for the vibrating glass. The channel is two mirrored halves, whose backs are capped with hydrogen and face each other across a gap.", "check_against_measurements": {"summary": "Barriers for holes were compared with 18 photoemission values from three groups, mostly of simple oxides on GaN. A change of insulator within one group's values was 0.63 eV off, against 1.03 eV for predicting no change, but among the metal oxides alone it was hardly better than predicting no change. Barriers for electrons failed the same check (1.6 eV off, no better than no change), and oxynitrides, the interface's own dipole and the other properties are unchecked.", "properties": {"barrier for holes": {"bar": "missed, with an error in a change of 0.63 eV, where 0.5 was allowed and predicting no change gives 1.03", "least_change_taken_as_resolved": "0.65 eV"}}, "failed": {"barrier for electrons": "an error in a change of 1.63 eV, against a bar of 0.50 and 1.60 for predicting no change"}}, "known_limit": "Against 12 measured cases on GaN and SiC, ten of this method's conduction edges were within about 0.8 eV, as often high as low. MgO's was about 3 eV too low, and that of an oxide of Al and Ti 1.5 eV too high. So a change in the barrier for electrons between insulators was no better than predicting none.", "caveats": ["By our own rule, a cell is partly crystallised if its cations' strongest Bragg peak is over half a perfect crystal's. Glassy ones have 0.15 to 0.4 of it, and some lie between.", "The hybrid's gaps of these glasses can miss those of real films by about 2 eV either way. Silica's is 9.9 eV against a measured 8.9 (Afanas'ev and Stesmans, 2000), and MgO's barriers on GaN are 2.3 eV for holes and 0.1 for electrons, against a measured 1.2 and 2.8 (Supardan and colleagues, 2019)."], "against_photoemission": "This very pair wasn't compared. In the check's TiO₂ on GaN, the insulator's conduction edge over the channel's valence edge is 0.53 eV above one group's measured value, and the barrier for holes is 0.34 eV above one group's measured value. This design may miss by another amount.", "quench_ps": 13.8, "partly_crystallised": false, "strongest_bragg_peak_of_the_cations": 0.198, "barriers_ev": {"electrons": 2.491, "holes": 0.246}, "r2scan_gap_at_one_k_point_ev": 1.467, "largest_force_left_ev_angstrom": 0.083, "structure_from_learned_potential": {"lattice_angstrom": [[9.567, 5.524, 0.0], [-9.567, 5.524, 0.0], [0.0, 0.0, 49.482]], "sites_fractional": [["Ga", 0.0025, 0.5011, 0.5664], ["Ga", 0.1634, 0.8352, 0.5659], ["Ga", 0.9971, 0.0001, 0.5649], ["Ga", 0.165, 0.3323, 0.5664], ["Ga", 0.3311, 0.6677, 0.5674], ["Ga", 0.3311, 0.163, 0.5658], ["Ga", 0.4939, 0.4971, 0.5681], ["Ga", 0.6631, 0.8325, 0.5684], ["Ga", 0.4949, 0.9964, 0.5684], ["Ga", 0.6643, 0.3336, 0.5593], ["Ga", 0.8338, 0.6706, 0.5687], ["Ga", 0.8337, 0.1629, 0.5674], ["N", 0.1659, 0.669, 0.5537], ["N", 0.3335, 0.9987, 0.5531], ["N", 0.1665, 0.1663, 0.5536], ["N", 0.3305, 0.5009, 0.5542], ["N", 0.4986, 0.8335, 0.5544], ["N", 0.4974, 0.333, 0.553], ["N", 0.6632, 0.664, 0.5558], ["N", 0.8281, 0.9963, 0.5532], ["N", 0.6643, 0.1648, 0.5551], ["N", 0.8333, 0.502, 0.5549], ["N", 0.9961, 0.8322, 0.5529], ["N", 0.9966, 0.3316, 0.554], ["Ga", 0.1676, 0.6677, 0.5144], ["Ga", 0.3336, 0.9995, 0.5143], ["Ga", 0.1665, 0.1665, 0.5142], ["Ga", 0.333, 0.5006, 0.5148], ["Ga", 0.5, 0.8332, 0.515], ["Ga", 0.4977, 0.3335, 0.5134], ["Ga", 0.6664, 0.6667, 0.5155], ["Ga", 0.8321, 0.9988, 0.5143], ["Ga", 0.6662, 0.1638, 0.5142], ["Ga", 0.8357, 0.5029, 0.514], ["Ga", 0.9997, 0.8331, 0.5141], ["Ga", 0.9995, 0.3328, 0.5146], ["N", 0.0, 0.5, 0.5016], ["N", 0.1667, 0.8333, 0.5016], ["N", 0.0, 0.0, 0.5016], ["N", 0.1667, 0.3333, 0.5016], ["N", 0.3333, 0.6667, 0.5016], ["N", 0.3333, 0.1667, 0.5016], ["N", 0.5, 0.5, 0.5016], ["N", 0.6667, 0.8333, 0.5016], ["N", 0.5, 0.0, 0.5016], ["N", 0.6667, 0.3333, 0.5016], ["N", 0.8333, 0.6667, 0.5016], ["N", 0.8333, 0.1667, 0.5016], ["Ga", 0.0, 0.5, 0.4621], ["Ga", 0.1667, 0.8333, 0.4621], ["Ga", 0.0, 0.0, 0.4621], ["Ga", 0.1667, 0.3333, 0.4621], ["Ga", 0.3333, 0.6667, 0.4621], ["Ga", 0.3333, 0.1667, 0.4621], ["Ga", 0.5, 0.5, 0.4621], ["Ga", 0.6667, 0.8333, 0.4621], ["Ga", 0.5, 0.0, 0.4621], ["Ga", 0.6667, 0.3333, 0.4621], ["Ga", 0.8333, 0.6667, 0.4621], ["Ga", 0.8333, 0.1667, 0.4621], ["N", 0.1667, 0.6667, 0.4491], ["N", 0.3333, 1.0, 0.4491], ["N", 0.1667, 0.1667, 0.4491], ["N", 0.3333, 0.5, 0.4491], ["N", 0.5, 0.8333, 0.4491], ["N", 0.5, 0.3333, 0.4491], ["N", 0.6667, 0.6667, 0.4491], ["N", 0.8333, 1.0, 0.4491], ["N", 0.6667, 0.1667, 0.4491], ["N", 0.8333, 0.5, 0.4491], ["N", 0.0, 0.8333, 0.4491], ["N", 1.0, 0.3333, 0.4491], ["Ga", 0.1667, 0.6667, 0.4096], ["Ga", 0.3333, 1.0, 0.4096], ["Ga", 0.1667, 0.1667, 0.4096], ["Ga", 0.3333, 0.5, 0.4096], ["Ga", 0.5, 0.8333, 0.4096], ["Ga", 0.5, 0.3333, 0.4096], ["Ga", 0.6667, 0.6667, 0.4096], ["Ga", 0.8333, 1.0, 0.4096], ["Ga", 0.6667, 0.1667, 0.4096], ["Ga", 0.8333, 0.5, 0.4096], ["Ga", 0.0, 0.8333, 0.4096], ["Ga", 1.0, 0.3333, 0.4096], ["N", 0.0, 0.5, 0.3966], ["N", 0.1667, 0.8333, 0.3966], ["N", 0.0, 0.0, 0.3966], ["N", 0.1667, 0.3333, 0.3966], ["N", 0.3333, 0.6667, 0.3966], ["N", 0.3333, 0.1667, 0.3966], ["N", 0.5, 0.5, 0.3966], ["N", 0.6667, 0.8333, 0.3966], ["N", 0.5, 0.0, 0.3966], ["N", 0.6667, 0.3333, 0.3966], ["N", 0.8333, 0.6667, 0.3966], ["N", 0.8333, 0.1667, 0.3966], ["Ga", 0.0, 0.5, 0.3571], ["Ga", 0.1667, 0.8333, 0.3571], ["Ga", 0.0, 0.0, 0.3571], ["Ga", 0.1667, 0.3333, 0.3571], ["Ga", 0.3333, 0.6667, 0.3571], ["Ga", 0.3333, 0.1667, 0.3571], ["Ga", 0.5, 0.5, 0.3571], ["Ga", 0.6667, 0.8333, 0.3571], ["Ga", 0.5, 0.0, 0.3571], ["Ga", 0.6667, 0.3333, 0.3571], ["Ga", 0.8333, 0.6667, 0.3571], ["Ga", 0.8333, 0.1667, 0.3571], ["N", 0.1667, 0.6667, 0.3441], ["N", 0.3333, 1.0, 0.3441], ["N", 0.1667, 0.1667, 0.3441], ["N", 0.3333, 0.5, 0.3441], ["N", 0.5, 0.8333, 0.3441], ["N", 0.5, 0.3333, 0.3441], ["N", 0.6667, 0.6667, 0.3441], ["N", 0.8333, 1.0, 0.3441], ["N", 0.6667, 0.1667, 0.3441], ["N", 0.8333, 0.5, 0.3441], ["N", 0.0, 0.8333, 0.3441], ["N", 1.0, 0.3333, 0.3441], ["H", 0.3333, 1.0, 0.3235], ["H", 0.1667, 0.1667, 0.3235], ["H", 0.3333, 0.5, 0.3235], ["H", 0.5, 0.8333, 0.3235], ["H", 0.6667, 0.6667, 0.3235], ["H", 0.6667, 0.1667, 0.3235], ["H", 0.8333, 0.5, 0.3235], ["H", 0.0, 0.8333, 0.3235], ["H", 1.0, 0.3333, 0.3235], ["Ga", 0.0011, 0.5024, 0.9989], ["Ga", 0.1719, 0.8342, 0.9988], ["Ga", 0.9981, 0.9986, 0.001], ["Ga", 0.1669, 0.3307, 0.0096], ["Ga", 0.3389, 0.6667, 0.9976], ["Ga", 0.3343, 0.1721, 0.9977], ["Ga", 0.5029, 0.4972, 0.0072], ["Ga", 0.6648, 0.8352, 0.9999], ["Ga", 0.5073, 0.0094, 0.9982], ["Ga", 0.6694, 0.3434, 0.998], ["Ga", 0.8441, 0.6718, 0.9992], ["Ga", 0.8354, 0.1663, 0.9987], ["N", 0.1718, 0.6664, 0.0119], ["N", 0.3353, 0.0053, 0.0112], ["N", 0.166, 0.1636, 0.014], ["N", 0.3357, 0.4992, 0.0143], ["N", 0.4993, 0.8354, 0.0124], ["N", 0.499, 0.33, 0.0142], ["N", 0.6699, 0.6679, 0.0118], ["N", 0.8318, 0.9995, 0.0135], ["N", 0.6751, 0.1776, 0.0121], ["N", 0.8386, 0.5049, 0.013], ["N", 0.0077, 0.8374, 0.0135], ["N", 0.0012, 0.3355, 0.0127], ["Ga", 0.1673, 0.6669, 0.0516], ["Ga", 0.3337, 0.0003, 0.0513], ["Ga", 0.167, 0.1632, 0.0537], ["Ga", 0.3346, 0.5027, 0.0544], ["Ga", 0.4998, 0.8343, 0.0518], ["Ga", 0.5001, 0.3303, 0.0533], ["Ga", 0.6699, 0.6694, 0.0528], ["Ga", 0.8331, 0.0004, 0.0525], ["Ga", 0.6675, 0.1681, 0.0516], ["Ga", 0.8336, 0.5003, 0.0521], ["Ga", 0.0017, 0.8335, 0.0525], ["Ga", 0.9965, 0.3335, 0.0532], ["N", 0.0, 0.5, 0.0654], ["N", 0.1667, 0.8333, 0.0654], ["N", 0.0, 0.0, 0.0654], ["N", 0.1667, 0.3333, 0.0654], ["N", 0.3333, 0.6667, 0.0654], ["N", 0.3333, 0.1667, 0.0654], ["N", 0.5, 0.5, 0.0654], ["N", 0.6667, 0.8333, 0.0654], ["N", 0.5, 0.0, 0.0654], ["N", 0.6667, 0.3333, 0.0654], ["N", 0.8333, 0.6667, 0.0654], ["N", 0.8333, 0.1667, 0.0654], ["Ga", 0.0, 0.5, 0.105], ["Ga", 0.1667, 0.8333, 0.105], ["Ga", 0.0, 0.0, 0.105], ["Ga", 0.1667, 0.3333, 0.105], ["Ga", 0.3333, 0.6667, 0.105], ["Ga", 0.3333, 0.1667, 0.105], ["Ga", 0.5, 0.5, 0.105], ["Ga", 0.6667, 0.8333, 0.105], ["Ga", 0.5, 0.0, 0.105], ["Ga", 0.6667, 0.3333, 0.105], ["Ga", 0.8333, 0.6667, 0.105], ["Ga", 0.8333, 0.1667, 0.105], ["N", 0.1667, 0.6667, 0.1179], ["N", 0.3333, 1.0, 0.1179], ["N", 0.1667, 0.1667, 0.1179], ["N", 0.3333, 0.5, 0.1179], ["N", 0.5, 0.8333, 0.1179], ["N", 0.5, 0.3333, 0.1179], ["N", 0.6667, 0.6667, 0.1179], ["N", 0.8333, 1.0, 0.1179], ["N", 0.6667, 0.1667, 0.1179], ["N", 0.8333, 0.5, 0.1179], ["N", 0.0, 0.8333, 0.1179], ["N", 1.0, 0.3333, 0.1179], ["Ga", 0.1667, 0.6667, 0.1575], ["Ga", 0.3333, 1.0, 0.1575], ["Ga", 0.1667, 0.1667, 0.1575], ["Ga", 0.3333, 0.5, 0.1575], ["Ga", 0.5, 0.8333, 0.1575], ["Ga", 0.5, 0.3333, 0.1575], ["Ga", 0.6667, 0.6667, 0.1575], ["Ga", 0.8333, 1.0, 0.1575], ["Ga", 0.6667, 0.1667, 0.1575], ["Ga", 0.8333, 0.5, 0.1575], ["Ga", 0.0, 0.8333, 0.1575], ["Ga", 1.0, 0.3333, 0.1575], ["N", 0.0, 0.5, 0.1704], ["N", 0.1667, 0.8333, 0.1704], ["N", 0.0, 0.0, 0.1704], ["N", 0.1667, 0.3333, 0.1704], ["N", 0.3333, 0.6667, 0.1704], ["N", 0.3333, 0.1667, 0.1704], ["N", 0.5, 0.5, 0.1704], ["N", 0.6667, 0.8333, 0.1704], ["N", 0.5, 0.0, 0.1704], ["N", 0.6667, 0.3333, 0.1704], ["N", 0.8333, 0.6667, 0.1704], ["N", 0.8333, 0.1667, 0.1704], ["Ga", 0.0, 0.5, 0.2099], ["Ga", 0.1667, 0.8333, 0.2099], ["Ga", 0.0, 0.0, 0.2099], ["Ga", 0.1667, 0.3333, 0.2099], ["Ga", 0.3333, 0.6667, 0.2099], ["Ga", 0.3333, 0.1667, 0.2099], ["Ga", 0.5, 0.5, 0.2099], ["Ga", 0.6667, 0.8333, 0.2099], ["Ga", 0.5, 0.0, 0.2099], ["Ga", 0.6667, 0.3333, 0.2099], ["Ga", 0.8333, 0.6667, 0.2099], ["Ga", 0.8333, 0.1667, 0.2099], ["N", 0.1667, 0.6667, 0.2229], ["N", 0.3333, 1.0, 0.2229], ["N", 0.1667, 0.1667, 0.2229], ["N", 0.3333, 0.5, 0.2229], ["N", 0.5, 0.8333, 0.2229], ["N", 0.5, 0.3333, 0.2229], ["N", 0.6667, 0.6667, 0.2229], ["N", 0.8333, 1.0, 0.2229], ["N", 0.6667, 0.1667, 0.2229], ["N", 0.8333, 0.5, 0.2229], ["N", 0.0, 0.8333, 0.2229], ["N", 1.0, 0.3333, 0.2229], ["H", 0.3333, 1.0, 0.2435], ["H", 0.1667, 0.1667, 0.2435], ["H", 0.3333, 0.5, 0.2435], ["H", 0.5, 0.8333, 0.2435], ["H", 0.6667, 0.6667, 0.2435], ["H", 0.6667, 0.1667, 0.2435], ["H", 0.8333, 0.5, 0.2435], ["H", 0.0, 0.8333, 0.2435], ["H", 1.0, 0.3333, 0.2435], ["O", 0.9477, 0.891, 0.8356], ["O", 0.3218, 0.2291, 0.9636], ["Ti", 0.8978, 0.9871, 0.8128], ["Ba", 0.2849, 0.5476, 0.6985], ["Ti", 0.4957, 0.8161, 0.63], ["Ti", 0.1348, 0.3024, 0.6378], ["O", 0.8257, 0.3262, 0.7381], ["O", 0.3313, 0.6963, 0.7451], ["Ba", 0.4402, 0.8629, 0.9288], ["Ba", 0.2243, 0.6684, 0.8646], ["Ti", 0.9887, 0.857, 0.6219], ["O", 0.6666, 0.9747, 0.648], ["O", 0.3522, 0.6272, 0.9627], ["O", 0.9546, 0.6258, 0.8533], ["O", 0.0342, 0.6419, 0.6508], ["O", 0.8702, 0.4249, 0.7895], ["O", 0.7216, 0.0114, 0.9163], ["O", 0.867, 0.8713, 0.6463], ["O", 0.3903, 0.5256, 0.7936], ["Ti", 0.3419, 0.83, 0.7657], ["Ba", 0.5371, 0.9191, 0.8245], ["O", 0.6647, 0.5262, 0.7589], ["O", 0.1498, 0.9387, 0.6495], ["Ba", 0.8985, 0.1172, 0.7003], ["Ba", 0.4446, 0.4962, 0.8504], ["Ba", 0.6734, 0.6274, 0.662], ["O", 0.0284, 0.5166, 0.603], ["O", 0.6712, 0.8402, 0.9624], ["O", 0.4221, 0.1267, 0.6494], ["O", 0.4606, 0.1509, 0.915], ["O", 0.1601, 0.0098, 0.9214], ["O", 0.5208, 0.9525, 0.7703], ["Ba", 0.0986, 0.8898, 0.8723], ["Ti", 0.0738, 0.6517, 0.9398], ["Ba", 0.8596, 0.6597, 0.8019], ["O", 0.1476, 0.3073, 0.6028], ["O", 0.2914, 0.3023, 0.6516], ["O", 0.1581, 0.4747, 0.6481], ["Ti", 0.1598, 0.6128, 0.6274], ["Ba", 0.6507, 0.5875, 0.9362], ["O", 0.812, 0.0515, 0.8358], ["O", 0.3265, 0.3182, 0.9082], ["O", 0.0262, 0.6582, 0.7591], ["O", 0.0469, 0.81, 0.7008], ["O", 0.1374, 0.2415, 0.7128], ["Ti", 0.8163, 0.9993, 0.6278], ["Ti", 0.8089, 0.9872, 0.9441], ["O", 0.6645, 0.475, 0.837], ["O", 0.752, 0.3586, 0.8804], ["Ti", 0.5932, 0.457, 0.7268], ["O", 0.4543, 0.2797, 0.7326], ["O", 0.6595, 0.3987, 0.9642], ["O", 0.1785, 0.4732, 0.8304], ["Ti", 0.1473, 0.7935, 0.6697], ["Ti", 0.0023, 0.871, 0.9402], ["O", 0.1579, 0.8667, 0.6023], ["Ba", 0.7437, 0.8623, 0.8746], ["O", 0.3295, 0.6789, 0.6049], ["O", 0.8673, 0.161, 0.962], ["O", 0.6011, 0.3946, 0.6396], ["Ti", 0.2423, 0.5463, 0.7981], ["Ti", 0.9745, 0.4715, 0.7602], ["Ti", 0.329, 0.9907, 0.6254], ["O", 0.3353, 0.926, 0.8601], ["Ba", 0.5764, 0.7139, 0.76], ["O", 0.2499, 0.9054, 0.7456], ["O", 0.4851, 0.7194, 0.8627], ["O", 0.5286, 0.5652, 0.7127], ["Ti", 0.1265, 0.7504, 0.7255], ["Ti", 0.3263, 0.1785, 0.9274], ["O", 0.1836, 0.6213, 0.9177], ["O", 0.9908, 0.0007, 0.964], ["O", 0.8634, 0.6949, 0.6055], ["O", 0.6929, 0.6028, 0.8862], ["Ba", 0.2211, 0.2689, 0.7621], ["O", 0.2881, 0.7342, 0.7997], ["O", 0.3039, 0.8166, 0.6433], ["O", 0.0378, 0.1166, 0.7928], ["O", 0.8172, 0.1321, 0.6036], ["O", 0.4751, 0.695, 0.6535], ["O", 0.4572, 0.4453, 0.6032], ["O", 0.8666, 0.8784, 0.9209], ["Ba", 0.8752, 0.307, 0.8352], ["O", 0.6476, 0.8351, 0.6059], ["O", 0.6162, 0.1698, 0.822], ["O", 0.1676, 0.8139, 0.9608], ["O", 0.7307, 0.4778, 0.7007], ["Ba", 0.1876, 0.4047, 0.9399], ["O", 0.3549, 0.1552, 0.6024], ["Ti", 0.8585, 0.4197, 0.7057], ["Ba", 0.6126, 0.2322, 0.7741], ["Ba", 0.2791, 0.1339, 0.6944], ["O", 0.0386, 0.5424, 0.7161], ["O", 0.2506, 0.7727, 0.6967], ["Ba", 0.707, 0.236, 0.6384], ["O", 0.5319, 0.0365, 0.9629], ["O", 0.8821, 0.7126, 0.9635], ["O", 0.8447, 0.2976, 0.6816], ["O", 0.1159, 0.4387, 0.7705], ["O", 0.9734, 0.9884, 0.602], ["O", 0.9674, 0.1536, 0.6486], ["O", 0.9964, 0.4908, 0.9612], ["Ba", 0.4939, 0.1897, 0.862], ["Ba", 0.7182, 0.2537, 0.932], ["O", 0.9891, 0.7137, 0.917], ["Ti", 0.4289, 0.3105, 0.6275], ["Ti", 0.7766, 0.5232, 0.8666], ["O", 0.7611, 0.8423, 0.7936], ["O", 0.478, 0.9861, 0.606]]}, "structure_after_r2scan": {"lattice_angstrom": [[9.567, 5.524, 0.0], [-9.567, 5.524, 0.0], [0.0, 0.0, 49.482]], "sites_fractional": [["Ga", 0.0031, 0.4999, 0.5667], ["Ga", 0.1633, 0.8342, 0.5661], ["Ga", 0.9969, 0.9984, 0.5654], ["Ga", 0.1648, 0.3306, 0.5668], ["Ga", 0.3313, 0.6664, 0.5678], ["Ga", 0.3312, 0.1617, 0.5663], ["Ga", 0.4935, 0.4951, 0.5686], ["Ga", 0.6628, 0.8311, 0.5686], ["Ga", 0.4943, 0.9947, 0.5688], ["Ga", 0.6644, 0.3324, 0.5598], ["Ga", 0.8338, 0.6691, 0.5689], ["Ga", 0.8337, 0.1615, 0.5678], ["N", 0.1664, 0.6682, 0.5538], ["N", 0.3334, 0.9978, 0.5533], ["N", 0.1664, 0.1645, 0.5538], ["N", 0.3304, 0.4993, 0.5544], ["N", 0.4985, 0.8324, 0.5545], ["N", 0.4971, 0.3314, 0.5533], ["N", 0.663, 0.6625, 0.5559], ["N", 0.8284, 0.9951, 0.5535], ["N", 0.6643, 0.1634, 0.5552], ["N", 0.8338, 0.5009, 0.5549], ["N", 0.996, 0.8312, 0.553], ["N", 0.9968, 0.3301, 0.5541], ["Ga", 0.1678, 0.6677, 0.5147], ["Ga", 0.3336, 0.9994, 0.5145], ["Ga", 0.1665, 0.1663, 0.5145], ["Ga", 0.3329, 0.5004, 0.5151], ["Ga", 0.4999, 0.833, 0.5152], ["Ga", 0.4976, 0.3334, 0.5138], ["Ga", 0.6663, 0.6665, 0.5158], ["Ga", 0.8322, 0.9987, 0.5146], ["Ga", 0.6661, 0.1636, 0.5145], ["Ga", 0.8357, 0.5028, 0.5143], ["Ga", 0.9996, 0.8332, 0.5143], ["Ga", 0.9997, 0.3326, 0.5148], ["N", 0.0, 0.5, 0.5016], ["N", 0.1667, 0.8333, 0.5016], ["N", 0.0, 0.0, 0.5016], ["N", 0.1667, 0.3333, 0.5016], ["N", 0.3333, 0.6667, 0.5016], ["N", 0.3333, 0.1667, 0.5016], ["N", 0.5, 0.5, 0.5016], ["N", 0.6667, 0.8333, 0.5016], ["N", 0.5, 0.0, 0.5016], ["N", 0.6667, 0.3333, 0.5016], ["N", 0.8333, 0.6667, 0.5016], ["N", 0.8333, 0.1667, 0.5016], ["Ga", 0.0, 0.5, 0.4621], ["Ga", 0.1667, 0.8333, 0.4621], ["Ga", 0.0, 0.0, 0.4621], ["Ga", 0.1667, 0.3333, 0.4621], ["Ga", 0.3333, 0.6667, 0.4621], ["Ga", 0.3333, 0.1667, 0.4621], ["Ga", 0.5, 0.5, 0.4621], ["Ga", 0.6667, 0.8333, 0.4621], ["Ga", 0.5, 0.0, 0.4621], ["Ga", 0.6667, 0.3333, 0.4621], ["Ga", 0.8333, 0.6667, 0.4621], ["Ga", 0.8333, 0.1667, 0.4621], ["N", 0.1667, 0.6667, 0.4491], ["N", 0.3333, 1.0, 0.4491], ["N", 0.1667, 0.1667, 0.4491], ["N", 0.3333, 0.5, 0.4491], ["N", 0.5, 0.8333, 0.4491], ["N", 0.5, 0.3333, 0.4491], ["N", 0.6667, 0.6667, 0.4491], ["N", 0.8333, 1.0, 0.4491], ["N", 0.6667, 0.1667, 0.4491], ["N", 0.8333, 0.5, 0.4491], ["N", 0.0, 0.8333, 0.4491], ["N", 1.0, 0.3333, 0.4491], ["Ga", 0.1667, 0.6667, 0.4096], ["Ga", 0.3333, 1.0, 0.4096], ["Ga", 0.1667, 0.1667, 0.4096], ["Ga", 0.3333, 0.5, 0.4096], ["Ga", 0.5, 0.8333, 0.4096], ["Ga", 0.5, 0.3333, 0.4096], ["Ga", 0.6667, 0.6667, 0.4096], ["Ga", 0.8333, 1.0, 0.4096], ["Ga", 0.6667, 0.1667, 0.4096], ["Ga", 0.8333, 0.5, 0.4096], ["Ga", 0.0, 0.8333, 0.4096], ["Ga", 1.0, 0.3333, 0.4096], ["N", 0.0, 0.5, 0.3966], ["N", 0.1667, 0.8333, 0.3966], ["N", 0.0, 0.0, 0.3966], ["N", 0.1667, 0.3333, 0.3966], ["N", 0.3333, 0.6667, 0.3966], ["N", 0.3333, 0.1667, 0.3966], ["N", 0.5, 0.5, 0.3966], ["N", 0.6667, 0.8333, 0.3966], ["N", 0.5, 0.0, 0.3966], ["N", 0.6667, 0.3333, 0.3966], ["N", 0.8333, 0.6667, 0.3966], ["N", 0.8333, 0.1667, 0.3966], ["Ga", 0.0, 0.5, 0.3571], ["Ga", 0.1667, 0.8333, 0.3571], ["Ga", 0.0, 0.0, 0.3571], ["Ga", 0.1667, 0.3333, 0.3571], ["Ga", 0.3333, 0.6667, 0.3571], ["Ga", 0.3333, 0.1667, 0.3571], ["Ga", 0.5, 0.5, 0.3571], ["Ga", 0.6667, 0.8333, 0.3571], ["Ga", 0.5, 0.0, 0.3571], ["Ga", 0.6667, 0.3333, 0.3571], ["Ga", 0.8333, 0.6667, 0.3571], ["Ga", 0.8333, 0.1667, 0.3571], ["N", 0.1667, 0.6667, 0.3441], ["N", 0.3333, 1.0, 0.3441], ["N", 0.1667, 0.1667, 0.3441], ["N", 0.3333, 0.5, 0.3441], ["N", 0.5, 0.8333, 0.3441], ["N", 0.5, 0.3333, 0.3441], ["N", 0.6667, 0.6667, 0.3441], ["N", 0.8333, 1.0, 0.3441], ["N", 0.6667, 0.1667, 0.3441], ["N", 0.8333, 0.5, 0.3441], ["N", 0.0, 0.8333, 0.3441], ["N", 1.0, 0.3333, 0.3441], ["H", 0.3333, 1.0, 0.3235], ["H", 0.1667, 0.1667, 0.3235], ["H", 0.3333, 0.5, 0.3235], ["H", 0.5, 0.8333, 0.3235], ["H", 0.6667, 0.6667, 0.3235], ["H", 0.6667, 0.1667, 0.3235], ["H", 0.8333, 0.5, 0.3235], ["H", 0.0, 0.8333, 0.3235], ["H", 1.0, 0.3333, 0.3235], ["Ga", 0.0004, 0.5031, 0.9992], ["Ga", 0.1721, 0.835, 0.9987], ["Ga", 0.9967, 0.9983, 0.001], ["Ga", 0.1687, 0.3311, 0.0087], ["Ga", 0.3396, 0.6667, 0.9974], ["Ga", 0.3333, 0.172, 0.9982], ["Ga", 0.5035, 0.4959, 0.0053], ["Ga", 0.6644, 0.8364, 0.9997], ["Ga", 0.5066, 0.0103, 0.9979], ["Ga", 0.6677, 0.3453, 0.9984], ["Ga", 0.844, 0.6715, 0.9978], ["Ga", 0.8358, 0.168, 0.9988], ["N", 0.172, 0.667, 0.0119], ["N", 0.335, 0.0055, 0.0115], ["N", 0.1645, 0.1628, 0.0141], ["N", 0.3372, 0.4995, 0.0141], ["N", 0.4992, 0.8364, 0.0124], ["N", 0.4972, 0.3292, 0.0147], ["N", 0.6703, 0.6684, 0.0113], ["N", 0.8313, 0.0006, 0.0136], ["N", 0.6751, 0.179, 0.0121], ["N", 0.8385, 0.5062, 0.0131], ["N", 0.0065, 0.8367, 0.0131], ["N", 0.0028, 0.3365, 0.0127], ["Ga", 0.1676, 0.6671, 0.0514], ["Ga", 0.3336, 0.0004, 0.0512], ["Ga", 0.1667, 0.1634, 0.0535], ["Ga", 0.335, 0.5026, 0.0539], ["Ga", 0.4996, 0.8344, 0.0516], ["Ga", 0.4998, 0.3309, 0.0533], ["Ga", 0.6696, 0.6689, 0.0522], ["Ga", 0.8328, 0.0004, 0.0524], ["Ga", 0.6674, 0.1684, 0.0514], ["Ga", 0.8336, 0.5008, 0.0519], ["Ga", 0.0013, 0.8331, 0.0521], ["Ga", 0.9972, 0.3337, 0.0529], ["N", 0.0, 0.5, 0.0654], ["N", 0.1667, 0.8333, 0.0654], ["N", 0.0, 0.0, 0.0654], ["N", 0.1667, 0.3333, 0.0654], ["N", 0.3333, 0.6667, 0.0654], ["N", 0.3333, 0.1667, 0.0654], ["N", 0.5, 0.5, 0.0654], ["N", 0.6667, 0.8333, 0.0654], ["N", 0.5, 0.0, 0.0654], ["N", 0.6667, 0.3333, 0.0654], ["N", 0.8333, 0.6667, 0.0654], ["N", 0.8333, 0.1667, 0.0654], ["Ga", 0.0, 0.5, 0.105], ["Ga", 0.1667, 0.8333, 0.105], ["Ga", 0.0, 0.0, 0.105], ["Ga", 0.1667, 0.3333, 0.105], ["Ga", 0.3333, 0.6667, 0.105], ["Ga", 0.3333, 0.1667, 0.105], ["Ga", 0.5, 0.5, 0.105], ["Ga", 0.6667, 0.8333, 0.105], ["Ga", 0.5, 0.0, 0.105], ["Ga", 0.6667, 0.3333, 0.105], ["Ga", 0.8333, 0.6667, 0.105], ["Ga", 0.8333, 0.1667, 0.105], ["N", 0.1667, 0.6667, 0.1179], ["N", 0.3333, 1.0, 0.1179], ["N", 0.1667, 0.1667, 0.1179], ["N", 0.3333, 0.5, 0.1179], ["N", 0.5, 0.8333, 0.1179], ["N", 0.5, 0.3333, 0.1179], ["N", 0.6667, 0.6667, 0.1179], ["N", 0.8333, 1.0, 0.1179], ["N", 0.6667, 0.1667, 0.1179], ["N", 0.8333, 0.5, 0.1179], ["N", 0.0, 0.8333, 0.1179], ["N", 1.0, 0.3333, 0.1179], ["Ga", 0.1667, 0.6667, 0.1575], ["Ga", 0.3333, 1.0, 0.1575], ["Ga", 0.1667, 0.1667, 0.1575], ["Ga", 0.3333, 0.5, 0.1575], ["Ga", 0.5, 0.8333, 0.1575], ["Ga", 0.5, 0.3333, 0.1575], ["Ga", 0.6667, 0.6667, 0.1575], ["Ga", 0.8333, 1.0, 0.1575], ["Ga", 0.6667, 0.1667, 0.1575], ["Ga", 0.8333, 0.5, 0.1575], ["Ga", 0.0, 0.8333, 0.1575], ["Ga", 1.0, 0.3333, 0.1575], ["N", 0.0, 0.5, 0.1704], ["N", 0.1667, 0.8333, 0.1704], ["N", 0.0, 0.0, 0.1704], ["N", 0.1667, 0.3333, 0.1704], ["N", 0.3333, 0.6667, 0.1704], ["N", 0.3333, 0.1667, 0.1704], ["N", 0.5, 0.5, 0.1704], ["N", 0.6667, 0.8333, 0.1704], ["N", 0.5, 0.0, 0.1704], ["N", 0.6667, 0.3333, 0.1704], ["N", 0.8333, 0.6667, 0.1704], ["N", 0.8333, 0.1667, 0.1704], ["Ga", 0.0, 0.5, 0.2099], ["Ga", 0.1667, 0.8333, 0.2099], ["Ga", 0.0, 0.0, 0.2099], ["Ga", 0.1667, 0.3333, 0.2099], ["Ga", 0.3333, 0.6667, 0.2099], ["Ga", 0.3333, 0.1667, 0.2099], ["Ga", 0.5, 0.5, 0.2099], ["Ga", 0.6667, 0.8333, 0.2099], ["Ga", 0.5, 0.0, 0.2099], ["Ga", 0.6667, 0.3333, 0.2099], ["Ga", 0.8333, 0.6667, 0.2099], ["Ga", 0.8333, 0.1667, 0.2099], ["N", 0.1667, 0.6667, 0.2229], ["N", 0.3333, 1.0, 0.2229], ["N", 0.1667, 0.1667, 0.2229], ["N", 0.3333, 0.5, 0.2229], ["N", 0.5, 0.8333, 0.2229], ["N", 0.5, 0.3333, 0.2229], ["N", 0.6667, 0.6667, 0.2229], ["N", 0.8333, 1.0, 0.2229], ["N", 0.6667, 0.1667, 0.2229], ["N", 0.8333, 0.5, 0.2229], ["N", 0.0, 0.8333, 0.2229], ["N", 1.0, 0.3333, 0.2229], ["H", 0.3333, 1.0, 0.2435], ["H", 0.1667, 0.1667, 0.2435], ["H", 0.3333, 0.5, 0.2435], ["H", 0.5, 0.8333, 0.2435], ["H", 0.6667, 0.6667, 0.2435], ["H", 0.6667, 0.1667, 0.2435], ["H", 0.8333, 0.5, 0.2435], ["H", 0.0, 0.8333, 0.2435], ["H", 1.0, 0.3333, 0.2435], ["O", 0.9032, 0.8746, 0.8357], ["O", 0.3172, 0.2306, 0.9644], ["Ti", 0.8806, 0.9859, 0.8116], ["Ba", 0.27, 0.5316, 0.6995], ["Ti", 0.4927, 0.8114, 0.6305], ["Ti", 0.1323, 0.2977, 0.638], ["O", 0.8082, 0.3163, 0.7406], ["O", 0.2953, 0.6905, 0.7461], ["Ba", 0.4285, 0.8606, 0.9284], ["Ba", 0.1926, 0.6708, 0.8664], ["Ti", 0.9864, 0.8517, 0.6225], ["O", 0.6644, 0.9696, 0.6481], ["O", 0.3573, 0.6257, 0.9628], ["O", 0.9354, 0.6298, 0.8531], ["O", 0.0347, 0.6354, 0.6508], ["O", 0.8496, 0.4211, 0.791], ["O", 0.7143, 0.0202, 0.9168], ["O", 0.8629, 0.8656, 0.6464], ["O", 0.3748, 0.531, 0.7976], ["Ti", 0.3072, 0.8185, 0.7689], ["Ba", 0.5015, 0.9177, 0.8279], ["O", 0.6433, 0.5238, 0.761], ["O", 0.1462, 0.9322, 0.6497], ["Ba", 0.8896, 0.1025, 0.6995], ["Ba", 0.4257, 0.5039, 0.8554], ["Ba", 0.6684, 0.6213, 0.6634], ["O", 0.0298, 0.513, 0.603], ["O", 0.6687, 0.8442, 0.9624], ["O", 0.4177, 0.1198, 0.6501], ["O", 0.4506, 0.156, 0.9155], ["O", 0.1511, 0.0232, 0.9204], ["O", 0.4857, 0.9386, 0.7741], ["Ba", 0.0775, 0.9013, 0.8702], ["Ti", 0.0613, 0.6586, 0.9409], ["Ba", 0.8389, 0.6565, 0.8012], ["O", 0.147, 0.3023, 0.603], ["O", 0.2873, 0.2966, 0.6523], ["O", 0.1575, 0.4701, 0.6486], ["Ti", 0.1601, 0.6086, 0.6277], ["Ba", 0.6391, 0.5956, 0.9368], ["O", 0.7818, 0.0428, 0.8333], ["O", 0.3247, 0.3314, 0.9092], ["O", 0.0173, 0.6501, 0.76], ["O", 0.041, 0.7956, 0.7005], ["O", 0.1281, 0.2344, 0.7134], ["Ti", 0.8127, 0.9932, 0.6275], ["Ti", 0.8032, 0.9935, 0.944], ["O", 0.6408, 0.4776, 0.8387], ["O", 0.7359, 0.3645, 0.8812], ["Ti", 0.5794, 0.4562, 0.7285], ["O", 0.4385, 0.2787, 0.7342], ["O", 0.6503, 0.4078, 0.9657], ["O", 0.1609, 0.4688, 0.8355], ["Ti", 0.1438, 0.7862, 0.6705], ["Ti", 0.9971, 0.88, 0.9383], ["O", 0.1563, 0.8632, 0.6023], ["Ba", 0.7248, 0.8677, 0.8747], ["O", 0.3306, 0.6753, 0.605], ["O", 0.8658, 0.1666, 0.9621], ["O", 0.5956, 0.3888, 0.6411], ["Ti", 0.219, 0.5368, 0.8025], ["Ti", 0.9578, 0.4623, 0.7624], ["Ti", 0.3257, 0.9856, 0.6259], ["O", 0.3107, 0.9333, 0.8595], ["Ba", 0.5528, 0.7133, 0.7617], ["O", 0.2283, 0.8984, 0.7463], ["O", 0.4606, 0.7276, 0.8692], ["O", 0.5181, 0.5667, 0.7139], ["Ti", 0.1221, 0.7365, 0.7261], ["Ti", 0.3193, 0.1874, 0.9278], ["O", 0.17, 0.6235, 0.9194], ["O", 0.9828, 0.9983, 0.9643], ["O", 0.8629, 0.6901, 0.6055], ["O", 0.6813, 0.6121, 0.8876], ["Ba", 0.2073, 0.266, 0.7641], ["O", 0.2551, 0.7212, 0.8031], ["O", 0.3046, 0.8129, 0.6433], ["O", 0.0451, 0.123, 0.7992], ["O", 0.8154, 0.1296, 0.6039], ["O", 0.4727, 0.6896, 0.6537], ["O", 0.4574, 0.4422, 0.6036], ["O", 0.8589, 0.8868, 0.9201], ["Ba", 0.8525, 0.302, 0.8363], ["O", 0.648, 0.8331, 0.6059], ["O", 0.5934, 0.171, 0.8236], ["O", 0.1725, 0.818, 0.9611], ["O", 0.7181, 0.4701, 0.7034], ["Ba", 0.1753, 0.4116, 0.9393], ["O", 0.3531, 0.152, 0.6028], ["Ti", 0.8421, 0.4055, 0.708], ["Ba", 0.5909, 0.2258, 0.7754], ["Ba", 0.2713, 0.1265, 0.6959], ["O", 0.0243, 0.528, 0.7169], ["O", 0.2478, 0.7635, 0.6967], ["Ba", 0.7022, 0.2292, 0.6392], ["O", 0.5286, 0.0386, 0.9627], ["O", 0.8858, 0.7099, 0.9619], ["O", 0.8245, 0.2799, 0.6841], ["O", 0.0951, 0.4267, 0.7746], ["O", 0.9719, 0.9837, 0.6024], ["O", 0.9645, 0.1499, 0.6486], ["O", 0.9898, 0.4941, 0.9618], ["Ba", 0.4737, 0.2, 0.8622], ["Ba", 0.7057, 0.257, 0.9325], ["O", 0.9959, 0.7331, 0.9156], ["Ti", 0.4254, 0.3063, 0.6281], ["Ti", 0.7592, 0.5287, 0.867], ["O", 0.7724, 0.8577, 0.7861], ["O", 0.4765, 0.9836, 0.6061]]}, "definitions": "The barrier for holes is the channel's valence edge less the insulator's, and that for electrons is the insulator's conduction edge less the channel's. By our own rule, the glass's valence edge passes over one filled level for every 20 anions, which in oxides usually puts it 0.2 to 0.7 eV under the highest, and with nitrogen can put it further. Its conduction edge passes over up to as many empty levels that are spread over fewer than ten atoms.", "run_times": ["r²SCAN and HSE06 on the channel's crystal (4 atoms): 11 s on 16 vCPUs (Intel Xeon).", "melt, quench and vibrations of the glass with PET-MAD, 6 runs (100 atoms): 1,839 to 3,179 s each on 4 vCPUs (AMD EPYC).", "r²SCAN relaxation of the glass in the DFT code, 6 runs (100 atoms): 161 to 1,033 s each on 16 vCPUs (AMD EPYC, Intel Xeon).", "levels of the glass in the DFT code, once with HSE06 and twice with dielectric-dependent PBE0, 6 runs (100 atoms): 462 to 707 s each on 16 vCPUs (AMD EPYC, Intel Xeon).", "melt and quench of the insulator on the channel with PET-MAD, 10 runs (277 atoms): 1,230 to 12,108 s each on 16 vCPUs (AMD EPYC, Intel Xeon).", "r²SCAN relaxation of the stack in the DFT code, 10 runs (367 atoms): 346 to 1,459 s each on 16 vCPUs (AMD EPYC, Intel Xeon)."]}